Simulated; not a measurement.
{"material": "amorphous Zr₉₁La₉ oxide", "family": "amorphous high-κ oxides", "design": {"base": "Zr", "second": "La", "second_percent": 9, "third": null, "third_percent": 0, "fourth": null, "fourth_percent": 0, "nitrogen": 0}, "nominal_atomic_percent": {"La": 3.05, "O": 66.16, "Zr": 30.8}, "method": "One cell of this glass, which learned potentials quenched from the melt and DFT then relaxed. One cell's values scatter about the glass's. Springs kept the hot anions from pairing. So fast a quench leaves more disorder than a real glass has, and the composition may really crystallise or unmix. VASP then calculated the cells in r²SCAN+rVV10 at one k-point, without spin. A cell counts as relaxed if no force is over 0.15 eV/Å. A learned potential proposes how the ions follow a strain or a field, and directions in which it slides are pinned. That can leave one cell's modulus a fifth too high. The moduli are Voigt's averages, an upper bound. Neighbours are counted within 1.32 times the cation's usual distance to its three nearest anions, and their means are over the cations. The mean bond length averages each kind of bond's median. The formation energy is from the elements' crystals and molecules, whose runs had their own cutoff and k-meshes, with no correction. The electrons' responses are plain r²SCAN's. The spectrum is of independent electrons on a finer mesh, with the empty bands raised by HSE06's shift. Tauc's line is fitted where α is 30,000 to 200,000 per cm, and no gap is given where it ends well below the cells' lowest transitions. The index is at 633 nm, from ε∞ in a finite field, with that spectrum's dispersion.", "check_against_measurements": {"summary": "Against measurements on dense films and bulk glasses of oxides and oxynitrides, this method's mean error, and its root-mean-square error in a change, were: density 1% low and 5% (45 cases); Young's modulus 18% low and 21% (29 cases); index 1% high and 3% (34 cases); dielectric constant κ 3% low and 37% (76 cases); Tauc gap 13% low and 23% (31 cases, and 1 with no value). Over amorphous materials of all sorts, they were 1% high and 2% for 50 bond lengths, and 1% high and 13% for 53 coordination numbers. No formation energy or thermal conductivity was compared.", "properties": {"density": {"bar": "met", "least_change_taken_as_resolved": "12%"}, "Young's modulus": {"bar": "missed, with an error in a change of 21% (23% among films), against a bar of 11% and 64% for predicting no change", "least_change_taken_as_resolved": "26%"}, "refractive index": {"bar": "missed, with an error in a change of 4.1% among films, against a bar of 3.5% and 19% for predicting no change", "least_change_taken_as_resolved": "7%"}, "dielectric constant κ": {"bar": "missed, with an error in a change of 37% (45% among films), against a bar of 15% and 90% for predicting no change", "least_change_taken_as_resolved": "57%"}, "Tauc gap": {"bar": "missed, with an error in a change of 23%, against a bar of 9% and 39% for predicting no change", "least_change_taken_as_resolved": "26%"}, "mean bond length": {"bar": "missed, with an error in a change of 2.7% among films, against a bar of 2% and 22% for predicting no change", "least_change_taken_as_resolved": "4%"}, "mean coordination number": {"bar": "missed, with an error in a change of 13% (15% among films), against a bar of 10% and 69% for predicting no change", "least_change_taken_as_resolved": "17%"}}}, "known_limit": "In the comparison with measurements, five of nine films with much La or Zr had a calculated κ of 1.6 to 1.8 times the measured one, though two of LaLuO₃ had a third too little. So a rise in κ that comes from adding either may not be real.", "atoms_in_the_cell": {"La": 2, "O": 65, "Zr": 31}, "density_g_per_cm3": 5.577, "youngs_modulus_gpa": 134.748, "mean_coordination": 6.606, "mean_bond_length_angstrom": 2.159, "formation_energy_ev_per_atom": -3.666, "static_dielectric_constant": 23.06, "refractive_index": 2.19, "tauc_gap_ev": 5.097, "bulk_modulus_gpa": 135.604, "shear_modulus_gpa": 50.491, "electronic_dielectric_constant": 4.632, "hse06_gap_between_levels_at_gamma_ev": 5.0, "failures": [], "structure_from_the_learned_potential": {"cubic_cell_side_angstrom": 10.744, "positions_angstrom": {"La": [[4.356, 7.115, 8.96], [1.407, 9.125, 7.454]], "O": [[4.12, 5.063, 4.603], [6.655, 3.011, 3.702], [8.905, 5.577, 1.319], [5.715, 5.29, 10.596], [1.386, 6.956, 8.296], [1.435, 0.42, 8.859], [3.422, 9.172, 8.591], [10.551, 2.514, 1.24], [7.984, 0.933, 8.455], [4.989, 10.683, 0.185], [9.997, 8.245, 2.316], [1.737, 9.767, 3.296], [5.046, 2.669, 5.856], [5.618, 2.01, 9.508], [2.201, 10.681, 5.695], [0.829, 5.121, 6.538], [3.661, 7.639, 0.556], [0.127, 6.846, 4.758], [1.252, 2.072, 4.359], [4.603, 7.858, 3.024], [7.871, 8.577, 7.126], [4.029, 1.131, 7.524], [1.965, 2.964, 6.789], [7.586, 8.769, 4.528], [8.547, 6.459, 3.925], [9.935, 3.931, 3.574], [0.852, 7.352, 0.14], [9.447, 6.652, 7.29], [1.867, 1.526, 1.945], [10.381, 9.425, 5.721], [6.088, 6.07, 7.791], [3.225, 4.303, 1.788], [2.483, 8.043, 5.525], [7.016, 0.715, 5.718], [6.758, 5.528, 5.44], [7.945, 10.411, 0.136], [8.948, 4.121, 5.966], [8.718, 7.757, 10.037], [10.314, 1.532, 6.195], [4.062, 2.052, 3.584], [4.717, 10.64, 5.191], [8.49, 5.259, 9.467], [3.329, 5.805, 6.943], [10.528, 10.31, 0.849], [6.796, 3.547, 7.48], [2.433, 10.293, 0.493], [6.007, 10.163, 8.084], [10.352, 2.226, 9.53], [9.584, 0.196, 3.318], [6.337, 5.403, 2.753], [0.615, 4.948, 1.413], [4.119, 3.853, 8.252], [4.553, 10.33, 2.687], [5.234, 2.549, 1.284], [6.174, 8.127, 10.188], [7.031, 0.466, 2.345], [9.863, 9.732, 8.547], [3.009, 2.045, 10.429], [1.507, 4.574, 4.101], [7.97, 2.947, 0.353], [0.306, 4.779, 9.402], [7.023, 8.051, 1.896], [1.697, 7.079, 2.64], [5.201, 8.032, 5.459], [2.976, 5.219, 9.95]], "Zr": [[0.161, 3.483, 5.544], [4.865, 4.036, 3.035], [8.034, 4.448, 4.13], [3.549, 9.202, 4.329], [9.941, 0.94, 8.076], [3.649, 0.262, 9.261], [0.382, 0.154, 4.524], [0.907, 1.107, 0.069], [1.159, 3.287, 2.571], [4.504, 3.681, 10.235], [7.833, 9.415, 9.043], [6.128, 1.651, 7.491], [10.378, 6.696, 9.22], [3.157, 1.708, 5.719], [9.227, 7.821, 5.568], [7.897, 5.234, 7.505], [2.097, 6.118, 5.234], [6.847, 1.399, 0.332], [3.742, 1.079, 1.595], [2.361, 6.075, 0.975], [6.352, 7.177, 3.894], [9.69, 3.929, 0.095], [6.003, 1.102, 3.982], [5.172, 8.824, 1.217], [5.064, 4.676, 6.515], [6.365, 9.495, 6.174], [1.168, 8.939, 1.475], [10.399, 6.311, 2.808], [8.693, 9.817, 1.982], [7.376, 6.457, 0.264], [2.047, 4.645, 8.124]]}}, "structure_relaxed_by_dft": {"cubic_cell_side_angstrom": 10.727, "positions_angstrom": {"La": [[4.342, 7.106, 8.948], [1.421, 9.122, 7.447]], "O": [[4.066, 5.033, 4.579], [6.635, 3.0, 3.681], [8.872, 5.524, 1.366], [5.702, 5.255, 10.603], [1.41, 6.955, 8.285], [1.448, 0.414, 8.831], [3.434, 9.164, 8.568], [10.547, 2.504, 1.204], [7.992, 0.896, 8.405], [5.01, 10.666, 0.211], [9.991, 8.205, 2.307], [1.743, 9.756, 3.286], [5.061, 2.671, 5.839], [5.601, 1.985, 9.498], [2.205, 10.676, 5.671], [0.83, 5.136, 6.503], [3.648, 7.621, 0.558], [0.133, 6.905, 4.766], [1.278, 2.113, 4.348], [4.589, 7.835, 3.02], [7.826, 8.538, 7.138], [4.028, 1.146, 7.509], [1.954, 2.983, 6.775], [7.56, 8.772, 4.539], [8.539, 6.453, 3.939], [9.88, 3.85, 3.542], [0.86, 7.343, 0.14], [9.441, 6.662, 7.282], [1.845, 1.489, 1.955], [10.35, 9.469, 5.747], [6.069, 6.064, 7.768], [3.191, 4.265, 1.785], [2.478, 8.039, 5.526], [7.008, 0.707, 5.721], [6.716, 5.514, 5.412], [7.924, 10.395, 0.133], [8.924, 4.145, 5.936], [8.708, 7.741, 10.079], [10.309, 1.546, 6.165], [4.059, 2.043, 3.581], [4.71, 10.629, 5.207], [8.47, 5.28, 9.462], [3.335, 5.808, 6.93], [10.524, 10.288, 0.819], [6.799, 3.554, 7.494], [2.464, 10.263, 0.492], [5.969, 10.151, 8.105], [10.333, 2.208, 9.483], [9.595, 0.173, 3.297], [6.33, 5.396, 2.736], [0.6, 4.939, 1.378], [4.115, 3.845, 8.229], [4.575, 10.312, 2.703], [5.215, 2.554, 1.287], [6.167, 8.098, 10.181], [7.052, 0.48, 2.35], [9.864, 9.655, 8.551], [3.005, 2.026, 10.422], [1.369, 4.681, 4.015], [7.962, 2.937, 0.317], [0.286, 4.789, 9.352], [7.016, 8.043, 1.919], [1.712, 7.073, 2.64], [5.18, 8.021, 5.459], [2.968, 5.198, 9.936]], "Zr": [[0.14, 3.504, 5.524], [4.855, 4.017, 3.01], [8.01, 4.439, 4.079], [3.544, 9.199, 4.329], [9.947, 0.898, 8.042], [3.706, 0.257, 9.252], [0.39, 0.184, 4.521], [0.927, 1.098, 0.047], [1.133, 3.272, 2.551], [4.48, 3.661, 10.219], [7.824, 9.37, 9.049], [6.135, 1.666, 7.484], [10.358, 6.722, 9.207], [3.164, 1.721, 5.724], [9.218, 7.843, 5.568], [7.879, 5.244, 7.486], [2.112, 6.121, 5.211], [6.832, 1.39, 0.362], [3.722, 1.064, 1.614], [2.351, 6.05, 0.978], [6.341, 7.167, 3.901], [9.681, 3.926, 0.073], [6.003, 1.088, 3.984], [5.162, 8.798, 1.221], [5.045, 4.675, 6.501], [6.334, 9.482, 6.191], [1.177, 8.918, 1.472], [10.401, 6.276, 2.846], [8.697, 9.777, 1.96], [7.36, 6.414, 0.308], [2.032, 4.651, 8.105]]}}, "run_times": ["melt and quench on the learned potential PET-MAD-S 1.6 (with VASP's single points, to correct its pressure), 6 runs (98 to 103 atoms): 3,134 to 9,835 s each on 4 vCPUs (AMD EPYC, Intel Xeon).", "r²SCAN+rVV10 relaxation in VASP, 6 runs (98 to 103 atoms): 296 to 1,235 s each on 16 vCPUs (AMD EPYC, Intel Xeon).", "r²SCAN response to a field in VASP, 4 runs (98 to 103 atoms): 1,962 to 3,588 s each on 16 vCPUs (AMD EPYC, Intel Xeon).", "r²SCAN+rVV10 force constants in VASP, 4 runs (98 to 103 atoms): 579 to 871 s each on 16 vCPUs (AMD EPYC).", "r²SCAN+rVV10 elastic constants in VASP, with no result: 964 s on 16 vCPUs (AMD EPYC).", "HSE06 levels in VASP, 4 runs (98 to 103 atoms): 255 to 598 s each on 16 vCPUs (AMD EPYC).", "r²SCAN optical spectrum in VASP, 4 runs (98 to 103 atoms): 699 to 2,166 s each on 16 vCPUs (AMD EPYC, Intel Xeon).", "r²SCAN+rVV10 elastic constants in VASP, 5 runs (98 to 100 atoms): 1,048 to 1,892 s each on 16 vCPUs (AMD EPYC)."]}